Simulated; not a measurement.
{"formula": "Co2NiPd8", "space_group": "C2/m", "property": "band gap", "method": {"name": "HSE06, without phonons or spin–orbit coupling", "program": "dft", "known_error": "In our tests HSE06 closed several narrow gaps, of up to 0.3 eV, and an optical one of 0.75 eV. A zero can also be false where the real crystal has a lower symmetry."}, "notes": ["The remaining notes are on the crystal's structure and ground state.", "r²SCAN puts the magnetic metals Cr, Fe and Co too low in energy beside many of their compounds, so one that has been made can seem unstable, most of all where that element is among its competing phases.", "r²SCAN can give a metal moments that are too large, or that the real one lacks, and can choose the wrong order."], "values": {"band_gap_eV": 0.0}, "structure": {"cell": {"a": 13.732, "b": 3.887, "c": 6.011, "beta": 104.9}, "sites": [["Co", "4i", 0.2731, 0, 0.364], ["Ni", "2a", 0, 0, 0], ["Pd", "4i", 0.0965, 0, 0.4561], ["Pd", "4i", 0.1797, 0, 0.917], ["Pd", "4i", 0.3589, 0, 0.8063], ["Pd", "4i", 0.4536, 0, 0.2682]], "relaxed_in": "r²SCAN", "starting_structure": "a calculated one from the Alexandria database"}, "ground_state": {"method": "r²SCAN", "program": "dft", "energy_above_hull_meV_per_atom": 27, "band_gap_eV": 0.0, "magnetic_order": "ferromagnetic"}, "notes_on_the_results": {"notes": ["Neither spin has a gap at the Fermi level in HSE06."]}, "run_times": {"this_property": ["HSE06 single point with band energies (11 atoms, 135 k-points, bands at 15 k-points, spin-polarised): 2.2 min on 16 vCPUs (AMD EPYC).", "HSE06 single point (11 atoms, 135 k-points, spin-polarised): 1.8 min on 16 vCPUs (AMD EPYC).", "Together these used 64 vCPU-minutes."]}}